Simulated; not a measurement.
{"formula": "Pb4Ga4GeS12", "space_group": "P-42_1c", "property": "relaxed structure and ground state", "method": {"name": "PBEsol", "program": "VASP 6.6.1", "in_general": "The crystal is relaxed with density functional theory in VASP, a plane-wave PAW code, using PBEsol, a GGA functional, with spin. DFT starts from a learned potential's guess (PET-MAD or PET-OMat) where that lies near the starting structure, and from the starting structure too where the guess goes far. A few collinear magnetic orders are tried wherever a moment survives, and the relaxation keeps the starting symmetry unless such an order lowers it. All this is at 0 K, for perfectly ordered crystals, without zero-point energy, spin–orbit coupling, a Hubbard U or long-range dispersion forces. VASP gives the energies, forces and stresses, and our own optimiser moves the atoms and the cell, with the stress corrected for the finite cutoff.", "caveats": ["Spin–orbit coupling, which is left out, may narrow this gap. In our tests on 186 insulators with lead, pooled over methods from PBE and r²SCAN to hybrids and G₀W₀, it took 0.3 eV off the gap in the median, and up to 1.4."]}, "values": {"volume_Å3_per_atom": 23.09, "density_g_per_cm3": 5.36, "formation_energy_eV_per_atom": -0.6, "band_gap_eV": 2.15, "least_direct_gap_eV": 2.24, "magnetic_order": "none"}, "structure": {"cell": {"a": 12.69, "c": 6.023}, "sites": [["Pb", "8e", 0.0087, 0.3174, 0.417], ["Ga", "8e", 0.1479, 0.7655, 0.9546], ["Ge", "2a", 0, 0, 0], ["S", "8e", 0.0174, 0.6413, 0.9519], ["S", "8e", 0.0902, 0.0981, 0.2411], ["S", "8e", 0.1872, 0.7968, 0.3183]], "relaxed_in": "PBEsol", "starting_structure": "a measured one from the Crystallography Open Database", "before_relaxation": {"space_group": "P-42_1c", "cell": {"a": 12.673, "c": 6.128}, "sites": [["Pb", "8e", 0.0106, 0.3139, 0.4118], ["Ga", "8e", 0.1482, 0.7645, 0.9509], ["Ge", "2a", 0, 0, 0], ["S", "8e", 0.0176, 0.6401, 0.9641], ["S", "8e", 0.0933, 0.0957, 0.2388], ["S", "8e", 0.1912, 0.797, 0.3044]]}}, "measured": ["Measured at an unlisted temperature: a = 12.673 Å and c = 6.128 Å (Chen et al., Inorganic Chemistry, 2013; COD 4335589). The relaxed volume is 1.4% smaller. In the measured cell, the relaxed fractional coordinates put every atom within 0.10 Å of its measured place."], "notes_on_the_results": {"notes": ["Relaxed Pb₄Ga₄GeS₁₂: space group P-42_1c, 42 atoms in the primitive cell, 23.09 Å³ per atom, 5.36 g/cm³", "Neighbours: Pb has 7 S at 2.84 to 3.37 Å [1 more S at 3.79 Å]. Ga has 4 S (1 at 2.27, 1 at 2.28 and 2 at 2.29 Å) [GaS₄ tetrahedron, angles 104 to 115°]. Ge has 4 S at 2.23 Å [GeS₄ tetrahedron, angles 99 to 115°]. S1 has 1 Ga at 2.29 Å and 4 Pb at 2.84 to 3.28 Å. S2 has 1 Ge at 2.23 Å, 1 Ga at 2.27 Å (Ge–S–Ga 103°) and 1 Pb at 3.15 Å. S3 has 2 Ga at 2.28 and 2.29 Å (107° apart) and 2 Pb at 2.94 and 3.37 Å. The shortest Pb–Ga distance is 3.51 Å, Ga–Ge 3.53 Å and Ga–Ga 3.68 Å.", "Formation energy: −0.600 eV per atom, from fcc Pb (space group Fm-3m), α-Ga (space group Cmce), Ge (space group Fd-3m) and orthorhombic S₈ (space group Fddd).", "Magnetism: no moments survive from a start with parallel spins.", "Band gap (PBEsol): 2.15 eV, indirect, from M to A. The least direct gap is 2.24 eV, at A. Spin–orbit coupling, which is left out, may narrow this gap. In our tests on 186 insulators with lead, pooled over methods from PBE and r²SCAN to hybrids and G₀W₀, it took 0.3 eV off the gap in the median, and up to 1.4."]}, "run_times": {"this_calculation": ["The learned potential PET-MAD, first guess at the structure, which DFT may not use (42 atoms): 26 s on 4 vCPUs (AMD EPYC).", "VASP, PBEsol single point, 2 runs (42 atoms): 2.9 min (4 k-points, spin-polarised, light settings) and 4.5 min (24 k-points) on 32 vCPUs.", "The learned potential PET-OMat, finite-difference Hessian to precondition DFT's relaxation (42 atoms): 11 s on 4 vCPUs (Intel Xeon).", "VASP, PBEsol relaxation (42 atoms, 4 k-points, 5 steps): 8.5 min on 32 vCPUs (AMD EPYC).", "VASP, PBEsol single point with band energies (42 atoms, 12 k-points, bands at 77 k-points): 34 min on 32 vCPUs (AMD EPYC).", "Together these used 27 vCPU-hours."]}}